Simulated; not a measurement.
{"property": "formation energy and charge levels of a defect in a 2D semiconductor or insulator", "host": "monolayer ZrSe₂ (1T)", "formula": "ZrSe2", "defect": "Mo on a site of Zr beside a vacancy on a site of Se", "symbol": "Mo_Zr–v_Se", "series": ["Atoms on a site of Zr, beside a vacancy on a site of Se, in monolayer ZrSe₂, with what is put in changing", "Monolayers with Mo on the site of a cation beside a vacancy on the site of an anion, with the host changing"], "method": "Plane-wave PAW DFT in our DFT code, on a free-standing monolayer that repeats only in its plane, with no symmetry and no vibrations. r²SCAN+rVV10 made 84 rough relaxations in a cell of 36 sites at one k-point, from different sites, remade bonds, random moves and net spins, and from the lowest neutral shapes among 120 relaxations in a learned potential. The search had no starts from the learned potential PET-MAD. In 3,051 other cases its starts gave a neutral form over 0.1 eV (4% of a typical gap) below the other first starts' in 1.0%, and such a form of another defect in 2.4%. That test covered only neutral states. r²SCAN+rVV10 relaxed the lowest few at each charge in the main cell of 108 sites at Γ, and HSE06, which has no dispersion here, relaxed the lowest few of those, and each charge's shape at the next. r²SCAN+rVV10 also tried HSE06's lowest. rev-vdW-DF2 relaxed only r²SCAN+rVV10's lowest, or failing that HSE06's. Each of these three functionals has its own lattice, which is held. Forces were brought under 0.025 eV/Å. The charges from −2 to +2 were tried. The screened hybrid is a single point on HSE06's structure. It is r²SCAN with a share of exact exchange that follows the sheet's calculated screening, from 7% at short range to 100% at long range. Spin–orbit coupling is only in the values that name it, which are single points with any moment along the normal. Each listed charge's lowest state in the main cell was tested by our DFT code's search for lower electronic states. A charged cell is corrected to a lone defect by our own form of the dielectric-slab correction (after Komsa and others, Phys. Rev. X 4, 031044), with r²SCAN+rVV10's static polarisabilities and the far atoms' potentials.", "lab_check_and_known_error": "This kind missed its lab check for levels, sites and ionisation energies, and passed it for the type of doping. The levels were measured by tunnelling in Mo and W dichalcogenides on substrates, while these sheets are free, and are themselves uncertain by 0.1 to 0.35 eV. With spin–orbit shifts added, HSE06's one-electron levels missed 21 measured depths by 0.30 eV on average (14% of the gap, against a mark of 10%), mostly by being shallower, and ordered 87% of clearly different pairs rightly. Its charge transition levels missed 12 by 0.29 eV (15%), the screened hybrid's by 0.27 (14%), and both ordered only 55% rightly. HSE06 had the measured type of doping in 24 of 26 cases, and the site, shape or spin in 10 of 14, some of them measured on thicker crystals, and two hosts' ionisation energies missed by 3% on average. Before doubtful measurements were set aside those were 25 of 29, 10 of 15 and, for three hosts, 6%. No formation energy was checked against a measurement. In r²SCAN+rVV10, and mostly in Mo and W dichalcogenides, a cell about twice as large moved formation energies and levels by 0.02 eV on average (under 1% of the mean energy or gap), though a shallow carrier's can move by 0.2. In that functional VASP repeated 49 formation energies to 0.02 eV on average (0.7% of their mean size), and 99 levels to under 0.01 eV (0.3% of the gap). In 59 cases from across this kind, a search with three times the starts found an HSE06 state that was over 0.1 eV lower (4% of a typical gap) at 10 of 195 charges, by up to 0.85 eV, though at none in a Mo or W dichalcogenide.", "definitions": "A defect counts as named while its guests stay near their sites and no other atom leaves its own by most of a bond. Other defects of the same atoms, such as swaps, weren't searched in full. Charge transition levels are thermodynamic, between the lowest shapes and spins found at each charge, and include the weakly screened energy of charging a sheet in vacuum. Of the band gaps, only the screened hybrid's and G₀W₀'s have that energy too, so a level just beyond another method's edge (a negative depth) can be inside a free sheet's gap. The screened hybrid's depths can be a few tenths of an eV too large, as its gap is mostly wider than G₀W₀'s and lacks spin–orbit coupling. A substrate or a dielectric would narrow the gap, and make donors and acceptors shallower. A carrier spreads over the cell if its mean weight on the outer half of the atoms is over 60% of that on all. A charge that is only such a carrier isn't counted, and a method that doesn't hold a charge has no value for its levels. A defect that is positive at mid-gap acts as a donor, and one that is negative as an acceptor, while a neutral one may still be a deep trap. There two charges are given where a level lies within 0.1 eV, and a neutral defect's spread carrier counts as given up. The screening length is 2π times the in-plane polarisability. One-electron levels are Kohn–Sham eigenvalues above that method's valence band, aligned by the far atoms with no charge correction. They're among the ten bands on either side of the last filled one, less those that spread over the cell. Without spin or spin–orbit coupling each holds two electrons. HSE06's solid reservoirs have r²SCAN+rVV10's cells, which are scaled to its own minimum unless they hold layers, chains or molecules. In a limit that is rich in one of the host's elements, the monolayer sets the other's, and no further compound is considered. A method in which the monolayer is unstable against its elements has no such limits. Heights count from the bent sheet, and nearest atoms are in Å from the defect's middle, with z along the normal. Moments are Hirshfeld's. A small v is a vacancy.", "notes": ["Mo_Zr–v_Se(0) has another spin within 0.05 eV in HSE06, so its spin is undecided.", "Mo_Zr–v_Se(0) ended with other moments in rev-vdW-DF2 than it started with.", "In HSE06 the charge +2 is stable over less than 0.15 eV, which is within the method's error."], "host_values": {"lattice_constants_Å": {"HSE06": [3.792], "r²SCAN+rVV10": [3.793], "rev-vdW-DF2": [3.777]}, "bonds_in_HSE06_Å": {"Zr–Se": [2.69]}, "band_gap_eV": {"HSE06": 1.21, "screened hybrid": 1.82, "r²SCAN+rVV10": 0.84, "rev-vdW-DF2": 0.46, "r²SCAN+rVV10 with spin–orbit coupling": 0.69, "G₀W₀ from r²SCAN, on HSE06's structure": 1.74}, "valence_band_from_the_vacuum_eV": {"HSE06": -6.18, "screened hybrid": -6.5, "r²SCAN+rVV10": -5.99, "rev-vdW-DF2": -5.76, "r²SCAN+rVV10 with spin–orbit coupling": -5.83}, "static_screening_length_in_r²SCAN+rVV10_Å": 169.1, "carriers_trapped_by_the_perfect_sheet": {"about": "In the same cells and methods, the sheet with no defect was searched for a pair of holes or of electrons that traps itself, from joined atoms and broken bonds, and in HSE06 for a single carrier, from a few distortions. A positive depth means that they are lower trapped than in the band, and a negative one that the state is metastable. No barrier to trapping was calculated, and none of this was checked against a measurement.", "states": [{"carriers": "two holes", "structure_in_HSE06": "Of the host's atoms, these have drawn together: Se–Se from 3.79 to 2.39 Å. Of the host's atoms, these have drawn apart: Se–Zr from 2.69 to 3.69 Å (×2). The sheet bends by 0.3 Å across the cell.", "transition": "(+2/0)", "above_the_valence_band_eV": {"HSE06": -0.48, "screened hybrid": -0.25, "r²SCAN+rVV10": -0.73}}]}, "formation_energy_eV_per_formula_unit": {"HSE06": -4.71, "r²SCAN+rVV10": -4.49, "rev-vdW-DF2": -3.9}}, "formation_energy_when_neutral_eV": {"caution": "Some of these results are doubtful; see the notes after them.", "from bcc Mo, hcp Zr and solid Se (P3_121)": {"HSE06": 5.78, "r²SCAN+rVV10": 5.95, "rev-vdW-DF2": 5.39}, "on the two limits": "They are lower bounds, since a guest's own compounds with the host's elements may form first, which can raise them by several eV.", "Zr-rich, with Mo from bcc Mo": {"HSE06": 3.43, "r²SCAN+rVV10": 3.71, "rev-vdW-DF2": 3.44}, "Se-rich, with Mo from bcc Mo": {"HSE06": 1.07, "r²SCAN+rVV10": 1.46, "rev-vdW-DF2": 1.49}, "notes_on_the_results": {"caution": ["A carrier spreads over the cell, so this value depends on the cell's size. In r²SCAN+rVV10 it moves by +0.24 eV from Γ to the zone's boundary."]}}, "energy_to_part_it_into_its_two_neutral_defects_eV": {"HSE06": 0.93, "r²SCAN+rVV10": 0.74, "rev-vdW-DF2": 0.45}, "charge_with_the_Fermi_level_at_mid_gap": {"HSE06": "+1", "screened hybrid": "+1", "r²SCAN+rVV10": "+1", "rev-vdW-DF2": "+1 or 0"}, "charges_stable_within_the_gap": {"HSE06": [2, 1, 0], "screened hybrid": [2, 1, 0, -1]}, "charge_transition_levels": [{"transition": "(+2/+1)", "from_the_vacuum_eV": {"HSE06": -6.12, "screened hybrid": -6.13, "r²SCAN+rVV10": -6.06, "rev-vdW-DF2": -5.91, "r²SCAN+rVV10 with spin–orbit coupling": -6.04}, "above_the_valence_band_eV": {"HSE06": 0.06, "screened hybrid": 0.36, "r²SCAN+rVV10": -0.07, "rev-vdW-DF2": -0.15, "r²SCAN+rVV10 with spin–orbit coupling": -0.21}, "below_the_conduction_band_eV": {"HSE06": 1.15, "screened hybrid": 1.46, "r²SCAN+rVV10": 0.91, "rev-vdW-DF2": 0.61, "r²SCAN+rVV10 with spin–orbit coupling": 0.9}}, {"transition": "(+1/0)", "caution": "Some of these results are doubtful; see the notes after them.", "from_the_vacuum_eV": {"HSE06": -5.16, "screened hybrid": -5.18, "r²SCAN+rVV10": -5.3, "rev-vdW-DF2": -5.5, "r²SCAN+rVV10 with spin–orbit coupling": -5.3}, "above_the_valence_band_eV": {"HSE06": 1.02, "screened hybrid": 1.31, "r²SCAN+rVV10": 0.69, "rev-vdW-DF2": 0.26, "r²SCAN+rVV10 with spin–orbit coupling": 0.53}, "below_the_conduction_band_eV": {"HSE06": 0.19, "screened hybrid": 0.51, "r²SCAN+rVV10": 0.16, "rev-vdW-DF2": 0.2, "r²SCAN+rVV10 with spin–orbit coupling": 0.16}, "notes_on_the_results": {"caution": ["A carrier spreads over the cell, so this is a shallow, band-like level whose depth is mostly set by the cell's size, above all in the screened hybrid. In r²SCAN+rVV10 it moves by +0.07 eV from Γ to the zone's boundary."]}}, {"transition": "(0/-1)", "caution": "Some of these results are doubtful; see the notes after them.", "from_the_vacuum_eV": {"HSE06": -4.89, "screened hybrid": -4.93, "r²SCAN+rVV10": -4.91, "rev-vdW-DF2": -5.21, "r²SCAN+rVV10 with spin–orbit coupling": -4.9}, "above_the_valence_band_eV": {"HSE06": 1.29, "screened hybrid": 1.56, "r²SCAN+rVV10": 1.08, "rev-vdW-DF2": 0.55, "r²SCAN+rVV10 with spin–orbit coupling": 0.93}, "below_the_conduction_band_eV": {"HSE06": -0.08, "screened hybrid": 0.26, "r²SCAN+rVV10": -0.24, "rev-vdW-DF2": -0.09, "r²SCAN+rVV10 with spin–orbit coupling": -0.24}, "notes_on_the_results": {"caution": ["A carrier spreads over the cell at one of the two charges, so this value depends on the cell's size. In r²SCAN+rVV10 it moves by +0.03 eV from Γ to the zone's boundary. At the charge -1 the carrier is lower when spread over the cell in r²SCAN+rVV10, where a higher state that holds it is counted."]}}, {"transition": "(-1/-2)", "caution": "Some of these results are doubtful; see the notes after them.", "from_the_vacuum_eV": {"HSE06": -4.51, "screened hybrid": -4.55, "r²SCAN+rVV10": -4.64, "rev-vdW-DF2": -4.91, "r²SCAN+rVV10 with spin–orbit coupling": -4.63}, "above_the_valence_band_eV": {"HSE06": 1.67, "screened hybrid": 1.95, "r²SCAN+rVV10": 1.35, "rev-vdW-DF2": 0.85, "r²SCAN+rVV10 with spin–orbit coupling": 1.2}, "below_the_conduction_band_eV": {"HSE06": -0.47, "screened hybrid": -0.12, "r²SCAN+rVV10": -0.51, "rev-vdW-DF2": -0.4, "r²SCAN+rVV10 with spin–orbit coupling": -0.51}, "notes_on_the_results": {"caution": ["At the charge -1 the carrier is lower when spread over the cell in r²SCAN+rVV10, where a higher state that holds it is counted."]}}], "agreement_of_the_methods": "HSE06, r²SCAN+rVV10 and rev-vdW-DF2 agree on the sign of the formation energy from the elements, and span 0.56 eV, or 9% of the largest. HSE06, screened hybrid, r²SCAN+rVV10 and rev-vdW-DF2 agree on its charge at mid-gap, though a level lies close to there. From the vacuum, the 4 functionals' (+2/+1) levels span 0.22 eV, or 18% of HSE06's gap. From the vacuum, the 4 functionals' (+1/0) levels span 0.34 eV, or 28% of HSE06's gap. From the vacuum, the 4 functionals' (0/-1) levels span 0.32 eV, or 27% of HSE06's gap. From the vacuum, the 4 functionals' (-1/-2) levels span 0.40 eV, or 33% of HSE06's gap.", "states": [{"charge": 2, "method": "HSE06", "net_spin_μB": 2, "structure": "One Mo lies 0.28 Å along the normal and 0.45 Å sideways from a site of Zr, with 5 Se at 2.37, 2.49, 2.53 and 2.60 (×2) Å and 4 Zr at 3.47, 3.56, 3.76 and 3.85 Å. A site of Se is empty, and around it Zr–Zr is 4.34 Å, against 3.79 Å in the perfect sheet. The two sites are 2.69 Å apart. The sheet bends by 0.2 Å across the cell.", "largest_moments_μB": ["Mo 1.57", "Zr 0.09", "Se 0.06", "Se 0.06"], "Bader_charges_e": ["Mo +1.24"], "one_electron_levels_in_the_gap_eV": {"HSE06": ["0.00: up, filled, 72% on Se, 16% on Mo, 12% on Zr", "1.01: up, empty, 42% on Se, 30% on Zr, 29% on Mo"], "r²SCAN+rVV10 with spin–orbit coupling": ["0.44: empty"]}, "charge_correction_eV": 1.63, "nearest_atoms": ["Mo 0.01 -1.32 -0.39", "Se -0.02 -3.26 -1.76", "Se 1.72 -1.84 1.34", "Se -1.71 0.19 -1.45", "Se -1.75 -1.94 1.41", "Se 1.74 0.15 -1.69", "Zr -2.18 2.58 -0.35", "Zr 2.15 2.54 -0.52", "Zr -1.93 -4.17 0.01", "Zr 1.96 -4.27 0.02", "Se 1.88 4.45 1.28", "Se 3.65 1.36 1.29", "Se -3.70 1.38 1.44", "Se -1.88 4.52 1.37", "Zr 3.74 -0.87 -0.23", "Zr -3.79 -0.89 -0.03", "Se -0.05 3.45 -1.71"]}, {"charge": 1, "method": "HSE06", "net_spin_μB": 3, "structure": "One Mo lies 0.16 Å along the normal and 0.37 Å sideways from a site of Zr, with 5 Se at 2.48, 2.59 (×2) and 2.61 (×2) Å and 4 Zr at 3.48 (×2) and 3.72 (×2) Å. A site of Se is empty, and around it Zr–Zr is 4.34 Å, against 3.79 Å in the perfect sheet. The two sites are 2.69 Å apart. The sheet bends by 0.2 Å across the cell.", "largest_moments_μB": ["Mo 2.22", "Zr 0.10", "Zr 0.10", "Se 0.09", "Se 0.06", "Se 0.06", "Se 0.05"], "Bader_charges_e": ["Mo +1.15"], "one_electron_levels_in_the_gap_eV": {"HSE06": [], "r²SCAN+rVV10 with spin–orbit coupling": ["0.02: filled"]}, "charge_correction_eV": 0.41, "nearest_atoms": ["Mo 0.00 -1.28 -0.24", "Se 0.00 -3.28 -1.71", "Se 1.80 -1.98 1.48", "Se -1.80 -1.98 1.48", "Se 1.75 0.13 -1.58", "Se -1.75 0.13 -1.57", "Zr -2.17 2.51 -0.44", "Zr 2.17 2.51 -0.44", "Zr 1.88 -4.19 0.01", "Zr -1.88 -4.19 0.01", "Se 3.68 1.35 1.38", "Se -3.68 1.35 1.38", "Se -1.88 4.44 1.32", "Se 1.88 4.44 1.32", "Zr -3.70 -0.92 -0.09", "Zr 3.70 -0.92 -0.09", "Se 0.00 3.41 -1.72"]}, {"charge": 0, "method": "HSE06", "net_spin_μB": 2, "structure": "One Mo lies 0.15 Å along the normal and 0.37 Å sideways from a site of Zr, with 5 Se at 2.48, 2.59 (×2) and 2.61 (×2) Å and 4 Zr at 3.47 (×2) and 3.72 (×2) Å. A site of Se is empty, and around it Zr–Zr is 4.35 Å, against 3.79 Å in the perfect sheet. The two sites are 2.69 Å apart. The sheet bends by 0.2 Å across the cell.", "largest_moments_μB": ["Mo 2.20", "Se 0.09", "Zr 0.07", "Zr 0.07", "Se 0.06", "Se 0.06", "Se 0.05"], "Bader_charges_e": ["Mo +1.15"], "electrons_spread_over_the_cell": 1, "one_electron_levels_in_the_gap_eV": {"HSE06": [], "r²SCAN+rVV10 with spin–orbit coupling": ["0.01: filled"]}, "nearest_atoms": ["Mo 0.00 -1.28 -0.23", "Se 0.00 -3.27 -1.71", "Se 1.75 0.13 -1.56", "Se -1.75 0.13 -1.56", "Se 1.80 -1.98 1.49", "Se -1.80 -1.98 1.49", "Zr -2.18 2.51 -0.43", "Zr 2.18 2.51 -0.43", "Zr 1.88 -4.19 0.00", "Zr -1.88 -4.19 0.00", "Se 3.68 1.35 1.39", "Se -3.68 1.35 1.39", "Se -1.88 4.45 1.33", "Se 1.88 4.45 1.33", "Zr -3.70 -0.92 -0.07", "Zr 3.70 -0.92 -0.08", "Se 0.00 3.41 -1.70"], "next_states_found": [{"higher_by_eV": {"HSE06": 0.02}, "net_spin_μB": 4, "structure": "One Mo lies 0.16 Å along the normal and 0.36 Å sideways from a site of Zr, with 5 Se at 2.48, 2.59 (×2) and 2.61 (×2) Å and 4 Zr at 3.49 (×2) and 3.73 (×2) Å. A site of Se is empty, and around it Zr–Zr is 4.35 Å, against 3.79 Å in the perfect sheet. The two sites are 2.69 Å apart. The sheet bends by 0.2 Å across the cell."}]}, {"charge": -1, "method": "HSE06", "net_spin_μB": 1, "structure": "One Mo lies 0.06 Å along the normal and 0.64 Å sideways from a site of Zr, with 5 Se at 2.51, 2.54, 2.57, 2.61 and 2.77 Å and 4 Zr at 2.92, 3.21, 3.45 and 3.82 Å. A site of Se is empty, and around it Zr–Zr is 4.31 Å, against 3.79 Å in the perfect sheet. The two sites are 2.69 Å apart. The sheet bends by 0.2 Å across the cell.", "largest_moments_μB": ["Mo 0.96", "Zr -0.11"], "Bader_charges_e": ["Mo +0.83"], "one_electron_levels_in_the_gap_eV": {"HSE06": ["0.07: up, filled, 45% on Mo, 37% on Se, 18% on Zr", "0.17: up, filled, 40% on Se, 36% on Mo, 24% on Zr", "0.30: up, filled, 39% on Se, 33% on Mo, 28% on Zr", "0.43: down, filled, 37% on Mo, 34% on Zr, 30% on Se", "0.68: down, filled, 40% on Zr, 33% on Se, 26% on Mo"], "r²SCAN+rVV10 with spin–orbit coupling": ["0.06: filled", "0.11: filled", "0.19: filled", "0.43: filled", "0.55: filled"]}, "charge_correction_eV": 0.4, "nearest_atoms": ["Mo -0.08 -1.41 -0.12", "Se 1.73 0.19 -1.48", "Se -1.62 0.20 -1.48", "Se 0.13 -3.18 -1.89", "Se -1.78 -1.91 1.70", "Se 1.83 -1.89 1.53", "Zr -1.64 -3.87 -0.08", "Zr -2.08 2.60 -0.41", "Zr 2.22 2.58 -0.46", "Zr 1.82 -3.99 -0.06", "Zr -3.48 -0.85 0.01", "Zr 3.69 -0.81 -0.05", "Se 1.96 4.55 1.30", "Se -3.59 1.49 1.43", "Se -1.79 4.56 1.33", "Se 3.75 1.49 1.39", "Se 0.06 3.53 -1.72", "Se 0.08 -5.21 1.54"]}, {"charge": -2, "method": "HSE06", "net_spin_μB": 0, "structure": "One Mo lies 0.06 Å along the normal and 0.68 Å sideways from a site of Zr, with 5 Se at 2.51, 2.56 (×2) and 2.70 (×2) Å and 4 Zr at 2.97 (×2) and 3.52 (×2) Å. Around a taken site of Zr, Se–Se has closed from 3.79 to 3.27 Å. A site of Se is empty, and around it Zr–Zr is 4.29 Å, against 3.79 Å in the perfect sheet. The two sites are 2.69 Å apart. Of the host's atoms, these have drawn together: Zr–Zr from 3.79 to 3.40 Å. The sheet bends by 0.2 Å across the cell.", "Bader_charges_e": ["Mo +0.70"], "one_electron_levels_in_the_gap_eV": {"HSE06": ["0.45: filled, 36% on Zr, 33% on Mo, 31% on Se", "0.57: filled, 38% on Mo, 31% on Se, 31% on Zr", "0.73: filled, 37% on Mo, 32% on Se, 31% on Zr"], "r²SCAN+rVV10 with spin–orbit coupling": ["0.31 (×2): filled", "0.46 (×2): filled", "0.54 (×2): filled"]}, "charge_correction_eV": 1.65, "nearest_atoms": ["Mo 0.00 -1.44 -0.10", "Se 1.64 0.21 -1.47", "Se -1.63 0.21 -1.48", "Se 0.00 -3.16 -1.92", "Se -1.76 -1.90 1.70", "Se 1.76 -1.90 1.70", "Zr -1.70 -3.87 -0.08", "Zr 1.70 -3.88 -0.08", "Zr 2.15 2.59 -0.46", "Zr -2.14 2.59 -0.46", "Zr -3.47 -0.83 0.05", "Zr 3.47 -0.83 0.05", "Se 3.64 1.53 1.42", "Se -3.64 1.53 1.42", "Se 1.87 4.57 1.29", "Se -1.87 4.57 1.29", "Se 0.00 3.57 -1.76", "Se 0.00 -5.21 1.54"]}], "lowest_neutral_shapes_of_the_search": [{"method": "r²SCAN+rVV10, roughly, in the small cell", "above_the_lowest_eV": 0.0, "net_spin_μB": 2, "structure": "One Mo lies 0.10 Å along the normal and 0.53 Å sideways from a site of Zr, with 5 Se at 2.48, 2.57 (×2) and 2.63 (×2) Å and 4 Zr at 3.23, 3.25, 3.69 and 3.73 Å. A site of Se is empty, and around it Zr–Zr is 4.31 Å, against 3.79 Å in the perfect sheet. The two sites are 2.69 Å apart."}, {"method": "r²SCAN+rVV10, roughly, in the small cell", "above_the_lowest_eV": 0.16, "net_spin_μB": 4, "structure": "One Mo lies 0.08 Å along the normal and 0.26 Å sideways from a site of Zr, with 5 Se at 2.58, 2.63 (×3) and 2.64 Å and 4 Zr at 3.51 (×2), 3.66 and 3.71 Å. A site of Se is empty, and around it Zr–Zr is 4.22 Å, against 3.79 Å in the perfect sheet. The two sites are 2.69 Å apart."}], "run_times": ["r²SCAN+rVV10 single point in our DFT code (36 atoms): 15 s on 4 vCPUs (AMD EPYC).", "r²SCAN+rVV10 rough relaxations of the search, up to eight in turn, in our DFT code, 20 runs (35 atoms): 75 to 1,402 s each on 4 vCPUs (AMD EPYC 9755).", "relaxations with a learned potential, and not DFT (35 atoms): 2 s on one shared H100.", "r²SCAN+rVV10 single point in our DFT code, 7 runs (107 to 108 atoms): 42 to 241 s each on 16 vCPUs (AMD EPYC, AMD EPYC 9755).", "r²SCAN+rVV10 relaxation in our DFT code, 9 runs (107 atoms): 284 to 661 s each on 16 vCPUs (AMD EPYC 9755).", "HSE06 single point in our DFT code (108 atoms): 16 s on one H200.", "HSE06 relaxation in our DFT code, 14 runs (107 atoms): 16 to 49 s each on one H100.", "HSE06 search for a lower electronic state in our DFT code, 5 runs (107 atoms): 40 to 99 s each on one H100.", "r²SCAN+rVV10 search for a lower electronic state in our DFT code, 5 runs (107 atoms): 507 to 1,499 s each on 16 vCPUs (AMD EPYC 9755).", "screened hybrid single point in our DFT code (108 atoms): 32 s on one H200.", "screened hybrid single point with a search for a lower electronic state in our DFT code, 5 runs (107 atoms): 74 to 156 s each on one H100.", "rev-vdW-DF2 single point in our DFT code (108 atoms): 57 s on 16 vCPUs (AMD EPYC).", "rev-vdW-DF2 relaxation with a search for a lower electronic state in our DFT code, 5 runs (107 atoms): 228 to 525 s each on 16 vCPUs (AMD EPYC 9755).", "r²SCAN+rVV10 spin–orbit single point in our DFT code (108 atoms): 15 s on one H200.", "r²SCAN+rVV10 spin–orbit single point with a search for a lower electronic state in our DFT code, 5 runs (107 atoms): 23 to 46 s each on one H100."]}